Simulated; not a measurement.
{"series": "A molecule breaks one of a surface atom's bonds (the etchant: HF; the surface: amorphous SiO₂ with 4.1 F per nm²; the site: 1; the bond: to *O (a back bond); the atom's end groups: F; the atom's bonds to the solid: 3)", "what_changes": "the proton's relay", "about": "These values are gathered from the members' own records, and the series may have further members that aren't given here. A pair of members is compared in the methods that have both. The methods disagree on it if two put it in opposite orders, each by more than any stated margin, and it's otherwise too close to tell if one is within that margin. Signs are counted likewise. A percentage is null where the mean size is within the margin. Agreement between methods doesn't show that they're right.", "quantities": [{"quantity": "the barrier from the lowest earlier minimum on the surface to the saddle, in eV", "methods_and_checks": ["Plane-wave PAW DFT on slabs in VASP 6.6.1, with no zero-point terms. A learned potential proposed the structures, r²SCAN+rVV10 converged them, and any other method is a single point on those. Where 17 saddles from the same search were set against experiments, mostly for small molecules on silicon and metals, r²SCAN+rVV10's energy from the gas was off by 0.38 eV on average (70% of their mean size), and too low in 16. Against seven measured activation energies of eliminations from silanes, halodisilanes and germanes in the gas, r²SCAN+rVV10 with zero-point terms was off by 0.18 eV on average (8%), and missed our mark on the changes between like reactions (0.28 eV off, or about 100% of their mean size). On those molecules ωB97M-V (7%) and CCSD(T) (5%) met our marks. The highest step of one atom's removal didn't predict the measured activation energies of eight whole etches of Si and SiO₂, and missed our mark. Three of those, all by halogens or their atoms, had a stage for which no path to a stable product was found, and the other five were off by 0.8 eV on average (about 80%). These checks, and any counts of repeated searches, are from calculations in our DFT code, another code. The quickest 26 of 28 steps that were searched afresh in both codes had the same sort of outcome, though in one a search found only a part of the path. Their r²SCAN+rVV10 barriers and other energies differed by a mean 0.018 eV (under 2%), and by at most 0.05 eV but for two reaction energies (0.13 and 0.28 eV), whose searches probably found different products. The other 2 weren't compared. RPBE has no dispersion term, so can put a state that dispersion binds, as it does a large adsorbed molecule, far too high. The methods' agreement is therefore also counted without it. A value “on a cluster” is a hybrid's on the slab, corrected to the named method on a cluster that is cut from it, and so isn't independent of that hybrid's."], "members": [{"member": "HF", "note": "Its own record lists a doubt.", "r²SCAN+rVV10": 0.97, "CCSD(T) on a cluster": 1.14, "HSE06-D3(BJ)": 0.99, "rev-vdW-DF2": 0.87, "RPBE": 0.9, "ωB97M-V on a cluster": 1.03}, {"member": "H₂O", "note": "Its own record lists a doubt.", "r²SCAN+rVV10": 0.92, "CCSD(T) on a cluster": 1.02, "HSE06-D3(BJ)": 0.93, "rev-vdW-DF2": 0.81, "RPBE": 0.81, "ωB97M-V on a cluster": 0.95}, {"member": "NH₃", "note": "Its own record lists a doubt.", "r²SCAN+rVV10": 0.46, "CCSD(T) on a cluster": 0.43, "HSE06-D3(BJ)": 0.41, "rev-vdW-DF2": 0.41, "RPBE": 0.15, "ωB97M-V on a cluster": 0.39}, {"member": "none", "note": "Its own record lists a doubt.", "r²SCAN+rVV10": 1.23, "CCSD(T) on a cluster": 1.4, "HSE06-D3(BJ)": 1.29, "rev-vdW-DF2": 1.16, "RPBE": 1.21, "ωB97M-V on a cluster": 1.29}], "agreement": {"margin": 0.03, "all methods but CCSD(T) on a cluster and RPBE and ωB97M-V on a cluster": {"on_each_member's_sign": {"agree": 4, "disagree": 0}, "on_each_pair's_order": {"agree": 6, "disagree": 0}}, "all methods": {"on_each_member's_sign": {"agree": 4, "disagree": 0}, "on_each_pair's_order": {"agree": 6, "disagree": 0}}, "HSE06-D3(BJ) against r²SCAN+rVV10": {"on_each_member's_sign": {"agree": 4, "disagree": 0}, "on_each_pair's_order": {"agree": 6, "disagree": 0}, "mean_difference": 0.01, "mean_absolute_difference_as_percent_of_the_mean_size": 3.9, "mean_absolute_difference_in_changes_between_members_as_percent_of_their_mean_size": 14.4}, "rev-vdW-DF2 against r²SCAN+rVV10": {"on_each_member's_sign": {"agree": 4, "disagree": 0}, "on_each_pair's_order": {"agree": 6, "disagree": 0}, "mean_difference": -0.0825, "mean_absolute_difference_as_percent_of_the_mean_size": 9.2, "mean_absolute_difference_in_changes_between_members_as_percent_of_their_mean_size": 8.9}, "CCSD(T) on a cluster against r²SCAN+rVV10": {"on_each_member's_sign": {"agree": 4, "disagree": 0}, "on_each_pair's_order": {"agree": 6, "disagree": 0}, "mean_difference": 0.102, "mean_absolute_difference_as_percent_of_the_mean_size": 13.1, "mean_absolute_difference_in_changes_between_members_as_percent_of_their_mean_size": 28.4}, "RPBE against r²SCAN+rVV10": {"on_each_member's_sign": {"agree": 4, "disagree": 0}, "on_each_pair's_order": {"agree": 6, "disagree": 0}, "mean_difference": -0.128, "mean_absolute_difference_as_percent_of_the_mean_size": 14.2, "mean_absolute_difference_in_changes_between_members_as_percent_of_their_mean_size": 38.6}, "ωB97M-V on a cluster against r²SCAN+rVV10": {"on_each_member's_sign": {"agree": 4, "disagree": 0}, "on_each_pair's_order": {"agree": 6, "disagree": 0}, "mean_difference": 0.02, "mean_absolute_difference_as_percent_of_the_mean_size": 6.1, "mean_absolute_difference_in_changes_between_members_as_percent_of_their_mean_size": 17.8}}}, {"quantity": "the largest rise on the whole way from the reactants to the products, any desorption included, in eV", "methods_and_checks": ["Plane-wave PAW DFT on slabs in VASP 6.6.1, with no zero-point terms. A learned potential proposed the structures, r²SCAN+rVV10 converged them, and any other method is a single point on those. Where 17 saddles from the same search were set against experiments, mostly for small molecules on silicon and metals, r²SCAN+rVV10's energy from the gas was off by 0.38 eV on average (70% of their mean size), and too low in 16. Against seven measured activation energies of eliminations from silanes, halodisilanes and germanes in the gas, r²SCAN+rVV10 with zero-point terms was off by 0.18 eV on average (8%), and missed our mark on the changes between like reactions (0.28 eV off, or about 100% of their mean size). On those molecules ωB97M-V (7%) and CCSD(T) (5%) met our marks. The highest step of one atom's removal didn't predict the measured activation energies of eight whole etches of Si and SiO₂, and missed our mark. Three of those, all by halogens or their atoms, had a stage for which no path to a stable product was found, and the other five were off by 0.8 eV on average (about 80%). These checks, and any counts of repeated searches, are from calculations in our DFT code, another code. The quickest 26 of 28 steps that were searched afresh in both codes had the same sort of outcome, though in one a search found only a part of the path. Their r²SCAN+rVV10 barriers and other energies differed by a mean 0.018 eV (under 2%), and by at most 0.05 eV but for two reaction energies (0.13 and 0.28 eV), whose searches probably found different products. The other 2 weren't compared. RPBE has no dispersion term, so can put a state that dispersion binds, as it does a large adsorbed molecule, far too high. The methods' agreement is therefore also counted without it. A value “on a cluster” is a hybrid's on the slab, corrected to the named method on a cluster that is cut from it, and so isn't independent of that hybrid's."], "members": [{"member": "HF", "note": "Its own record lists a doubt.", "r²SCAN+rVV10": 0.97, "CCSD(T) on a cluster": 1.14, "HSE06-D3(BJ)": 0.99, "rev-vdW-DF2": 0.87, "RPBE": 0.97, "ωB97M-V on a cluster": 1.03}, {"member": "H₂O", "note": "Its own record lists a doubt.", "r²SCAN+rVV10": 0.92, "CCSD(T) on a cluster": 1.02, "HSE06-D3(BJ)": 0.93, "rev-vdW-DF2": 0.81, "RPBE": 0.81, "ωB97M-V on a cluster": 0.95}, {"member": "NH₃", "note": "Its own record lists a doubt. It includes the relay's own desorption.", "r²SCAN+rVV10": 0.84, "CCSD(T) on a cluster": 0.75, "HSE06-D3(BJ)": 0.84, "rev-vdW-DF2": 0.83, "RPBE": 0.37, "ωB97M-V on a cluster": 0.76}, {"member": "none", "note": "Its own record lists a doubt.", "r²SCAN+rVV10": 1.23, "CCSD(T) on a cluster": 1.4, "HSE06-D3(BJ)": 1.29, "rev-vdW-DF2": 1.16, "RPBE": 1.25, "ωB97M-V on a cluster": 1.29}], "agreement": {"margin": 0.03, "all methods but CCSD(T) on a cluster and RPBE and ωB97M-V on a cluster": {"on_each_member's_sign": {"agree": 4, "disagree": 0}, "on_each_pair's_order": {"agree": 5, "disagree": 0, "too_close_to_tell": 1}}, "all methods": {"on_each_member's_sign": {"agree": 4, "disagree": 0}, "on_each_pair's_order": {"agree": 5, "disagree": 0, "too_close_to_tell": 1}}, "HSE06-D3(BJ) against r²SCAN+rVV10": {"on_each_member's_sign": {"agree": 4, "disagree": 0}, "on_each_pair's_order": {"agree": 6, "disagree": 0}, "mean_difference": 0.0225, "mean_absolute_difference_as_percent_of_the_mean_size": 2.3, "mean_absolute_difference_in_changes_between_members_as_percent_of_their_mean_size": 15.6}, "rev-vdW-DF2 against r²SCAN+rVV10": {"on_each_member's_sign": {"agree": 4, "disagree": 0}, "on_each_pair's_order": {"agree": 5, "disagree": 0, "too_close_to_tell": 1}, "mean_difference": -0.0725, "mean_absolute_difference_as_percent_of_the_mean_size": 7.3, "mean_absolute_difference_in_changes_between_members_as_percent_of_their_mean_size": 27.0}, "CCSD(T) on a cluster against r²SCAN+rVV10": {"on_each_member's_sign": {"agree": 4, "disagree": 0}, "on_each_pair's_order": {"agree": 6, "disagree": 0}, "mean_difference": 0.0875, "mean_absolute_difference_as_percent_of_the_mean_size": 13.4, "mean_absolute_difference_in_changes_between_members_as_percent_of_their_mean_size": 69.7}, "RPBE against r²SCAN+rVV10": {"on_each_member's_sign": {"agree": 4, "disagree": 0}, "on_each_pair's_order": {"agree": 6, "disagree": 0}, "mean_difference": -0.14, "mean_absolute_difference_as_percent_of_the_mean_size": 15.2, "mean_absolute_difference_in_changes_between_members_as_percent_of_their_mean_size": 129.5}, "ωB97M-V on a cluster against r²SCAN+rVV10": {"on_each_member's_sign": {"agree": 4, "disagree": 0}, "on_each_pair's_order": {"agree": 6, "disagree": 0}, "mean_difference": 0.0175, "mean_absolute_difference_as_percent_of_the_mean_size": 5.8, "mean_absolute_difference_in_changes_between_members_as_percent_of_their_mean_size": 36.9}}}, {"quantity": "the saddle's energy from the gas, in eV", "methods_and_checks": ["Plane-wave PAW DFT on slabs in VASP 6.6.1, with no zero-point terms. A learned potential proposed the structures, r²SCAN+rVV10 converged them, and any other method is a single point on those. Where 17 saddles from the same search were set against experiments, mostly for small molecules on silicon and metals, r²SCAN+rVV10's energy from the gas was off by 0.38 eV on average (70% of their mean size), and too low in 16. Against seven measured activation energies of eliminations from silanes, halodisilanes and germanes in the gas, r²SCAN+rVV10 with zero-point terms was off by 0.18 eV on average (8%), and missed our mark on the changes between like reactions (0.28 eV off, or about 100% of their mean size). On those molecules ωB97M-V (7%) and CCSD(T) (5%) met our marks. The highest step of one atom's removal didn't predict the measured activation energies of eight whole etches of Si and SiO₂, and missed our mark. Three of those, all by halogens or their atoms, had a stage for which no path to a stable product was found, and the other five were off by 0.8 eV on average (about 80%). These checks, and any counts of repeated searches, are from calculations in our DFT code, another code. The quickest 26 of 28 steps that were searched afresh in both codes had the same sort of outcome, though in one a search found only a part of the path. Their r²SCAN+rVV10 barriers and other energies differed by a mean 0.018 eV (under 2%), and by at most 0.05 eV but for two reaction energies (0.13 and 0.28 eV), whose searches probably found different products. The other 2 weren't compared. RPBE has no dispersion term, so can put a state that dispersion binds, as it does a large adsorbed molecule, far too high. The methods' agreement is therefore also counted without it. A value “on a cluster” is a hybrid's on the slab, corrected to the named method on a cluster that is cut from it, and so isn't independent of that hybrid's."], "members": [{"member": "HF", "note": "Its own record lists a doubt.", "r²SCAN+rVV10": 0.1, "CCSD(T) on a cluster": 0.56, "HSE06-D3(BJ)": 0.35, "rev-vdW-DF2": 0.17, "RPBE": 0.97, "ωB97M-V on a cluster": 0.39}, {"member": "H₂O", "note": "Its own record lists a doubt.", "r²SCAN+rVV10": -0.24, "CCSD(T) on a cluster": 0.15, "HSE06-D3(BJ)": -0.01, "rev-vdW-DF2": -0.19, "RPBE": 0.72, "ωB97M-V on a cluster": 0.01}, {"member": "NH₃", "note": "Its own record lists a doubt.", "r²SCAN+rVV10": -0.95, "CCSD(T) on a cluster": -0.65, "HSE06-D3(BJ)": -0.81, "rev-vdW-DF2": -0.86, "RPBE": -0.08, "ωB97M-V on a cluster": -0.78}, {"member": "none", "note": "Its own record lists a doubt.", "r²SCAN+rVV10": 0.9, "CCSD(T) on a cluster": 1.16, "HSE06-D3(BJ)": 1.03, "rev-vdW-DF2": 0.89, "RPBE": 1.25, "ωB97M-V on a cluster": 1.03}], "agreement": {"margin": 0.03, "all methods but CCSD(T) on a cluster and RPBE and ωB97M-V on a cluster": {"on_each_member's_sign": {"agree": 3, "disagree": 0, "too_close_to_tell": 1}, "on_each_pair's_order": {"agree": 6, "disagree": 0}}, "all methods": {"on_each_member's_sign": {"agree": 3, "disagree": 1}, "on_each_pair's_order": {"agree": 6, "disagree": 0}}, "HSE06-D3(BJ) against r²SCAN+rVV10": {"on_each_member's_sign": {"agree": 3, "disagree": 0, "too_close_to_tell": 1}, "on_each_pair's_order": {"agree": 6, "disagree": 0}, "mean_difference": 0.187, "mean_absolute_difference_as_percent_of_the_mean_size": 34.2, "mean_absolute_difference_in_changes_between_members_as_percent_of_their_mean_size": 7.6}, "rev-vdW-DF2 against r²SCAN+rVV10": {"on_each_member's_sign": {"agree": 4, "disagree": 0}, "on_each_pair's_order": {"agree": 6, "disagree": 0}, "mean_difference": 0.05, "mean_absolute_difference_as_percent_of_the_mean_size": 10.0, "mean_absolute_difference_in_changes_between_members_as_percent_of_their_mean_size": 5.4}, "CCSD(T) on a cluster against r²SCAN+rVV10": {"on_each_member's_sign": {"agree": 3, "disagree": 1}, "on_each_pair's_order": {"agree": 6, "disagree": 0}, "mean_difference": 0.352, "mean_absolute_difference_as_percent_of_the_mean_size": 64.4, "mean_absolute_difference_in_changes_between_members_as_percent_of_their_mean_size": 11.7}, "RPBE against r²SCAN+rVV10": {"on_each_member's_sign": {"agree": 3, "disagree": 1}, "on_each_pair's_order": {"agree": 6, "disagree": 0}, "mean_difference": 0.762, "mean_absolute_difference_as_percent_of_the_mean_size": 139.3, "mean_absolute_difference_in_changes_between_members_as_percent_of_their_mean_size": 31.1}, "ωB97M-V on a cluster against r²SCAN+rVV10": {"on_each_member's_sign": {"agree": 3, "disagree": 0, "too_close_to_tell": 1}, "on_each_pair's_order": {"agree": 6, "disagree": 0}, "mean_difference": 0.21, "mean_absolute_difference_as_percent_of_the_mean_size": 38.4, "mean_absolute_difference_in_changes_between_members_as_percent_of_their_mean_size": 9.5}}}, {"quantity": "the adsorption energy, in eV"}, {"quantity": "the reaction energy, in eV", "methods_and_checks": ["Plane-wave PAW DFT on slabs in VASP 6.6.1, with no zero-point terms. A learned potential proposed the structures, r²SCAN+rVV10 converged them, and any other method is a single point on those. Where 17 saddles from the same search were set against experiments, mostly for small molecules on silicon and metals, r²SCAN+rVV10's energy from the gas was off by 0.38 eV on average (70% of their mean size), and too low in 16. Against seven measured activation energies of eliminations from silanes, halodisilanes and germanes in the gas, r²SCAN+rVV10 with zero-point terms was off by 0.18 eV on average (8%), and missed our mark on the changes between like reactions (0.28 eV off, or about 100% of their mean size). On those molecules ωB97M-V (7%) and CCSD(T) (5%) met our marks. The highest step of one atom's removal didn't predict the measured activation energies of eight whole etches of Si and SiO₂, and missed our mark. Three of those, all by halogens or their atoms, had a stage for which no path to a stable product was found, and the other five were off by 0.8 eV on average (about 80%). These checks, and any counts of repeated searches, are from calculations in our DFT code, another code. The quickest 26 of 28 steps that were searched afresh in both codes had the same sort of outcome, though in one a search found only a part of the path. Their r²SCAN+rVV10 barriers and other energies differed by a mean 0.018 eV (under 2%), and by at most 0.05 eV but for two reaction energies (0.13 and 0.28 eV), whose searches probably found different products. The other 2 weren't compared. RPBE has no dispersion term, so can put a state that dispersion binds, as it does a large adsorbed molecule, far too high. The methods' agreement is therefore also counted without it. A value “on a cluster” is a hybrid's on the slab, corrected to the named method on a cluster that is cut from it, and so isn't independent of that hybrid's. A relay comes back unchanged, so it can't change this energy. Any differences here only show which forms of the surface and the product each case's search found."], "members": [{"member": "HF", "note": "Its own record lists a doubt. It's to the lowest product found, which is at another bond or site than the path. The path's own is -1.23 eV in r²SCAN+rVV10.", "r²SCAN+rVV10": -1.32, "HSE06-D3(BJ)": -1.34, "rev-vdW-DF2": -1.28, "RPBE": -1.31}, {"member": "H₂O", "note": "Its own record lists a doubt. It's to the lowest product found, which is at another bond or site than the path. The path's own is -1.23 eV in r²SCAN+rVV10.", "r²SCAN+rVV10": -1.33, "HSE06-D3(BJ)": -1.33, "rev-vdW-DF2": -1.28, "RPBE": -1.31}, {"member": "NH₃", "note": "Its own record lists a doubt. It's to the lowest product found, which is at another bond or site than the path. The path's own is -1.23 eV in r²SCAN+rVV10.", "r²SCAN+rVV10": -1.33, "HSE06-D3(BJ)": -1.34, "rev-vdW-DF2": -1.28, "RPBE": -1.31}, {"member": "none", "note": "Its own record lists a doubt. It's to the lowest product found, which is at another bond or site than the path. The path's own is -1.23 eV in r²SCAN+rVV10.", "r²SCAN+rVV10": -1.33, "HSE06-D3(BJ)": -1.34, "rev-vdW-DF2": -1.28, "RPBE": -1.31}], "agreement": {"margin": 0.03, "all methods but RPBE": {"on_each_member's_sign": {"agree": 4, "disagree": 0}, "on_each_pair's_order": {"agree": 0, "disagree": 0, "too_close_to_tell": 6}}, "all methods": {"on_each_member's_sign": {"agree": 4, "disagree": 0}, "on_each_pair's_order": {"agree": 0, "disagree": 0, "too_close_to_tell": 6}}, "HSE06-D3(BJ) against r²SCAN+rVV10": {"on_each_member's_sign": {"agree": 4, "disagree": 0}, "on_each_pair's_order": {"agree": 0, "disagree": 0, "too_close_to_tell": 6}, "mean_difference": -0.01, "mean_absolute_difference_as_percent_of_the_mean_size": 0.8, "mean_absolute_difference_in_changes_between_members_as_percent_of_their_mean_size": null}, "rev-vdW-DF2 against r²SCAN+rVV10": {"on_each_member's_sign": {"agree": 4, "disagree": 0}, "on_each_pair's_order": {"agree": 0, "disagree": 0, "too_close_to_tell": 6}, "mean_difference": 0.0475, "mean_absolute_difference_as_percent_of_the_mean_size": 3.6, "mean_absolute_difference_in_changes_between_members_as_percent_of_their_mean_size": null}, "RPBE against r²SCAN+rVV10": {"on_each_member's_sign": {"agree": 4, "disagree": 0}, "on_each_pair's_order": {"agree": 0, "disagree": 0, "too_close_to_tell": 6}, "mean_difference": 0.0175, "mean_absolute_difference_as_percent_of_the_mean_size": 1.3, "mean_absolute_difference_in_changes_between_members_as_percent_of_their_mean_size": null}}}]}